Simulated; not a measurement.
{"formula": "SrCa3Ru2O8", "space_group": "Iba2", "property": "band gap", "method": {"name": "HSE06, without phonons or spin–orbit coupling", "program": "dft", "known_error": "In our tests HSE06 and r²SCAN disagreed on which magnets are half-metals, as on Co₂MnSi and Co₂FeSi, and we have no test of one spin's gap against measurement."}, "notes": ["HSE06 exaggerates a metal's splitting of the spins, and can make a half-metal of one that really has no such gap, or no moments.", "The calculation keeps the crystal's symmetry, so it could miss a gap that needs orbitals or charges to order, or atoms to pair.", "Spin–orbit coupling, which is left out, can open a gap in a partly filled 4d or 5d shell.", "The remaining notes are on the crystal's structure and ground state.", "Without a U, r²SCAN can turn an insulating oxide or halide with moments into a metal.", "r²SCAN can give a metal moments that are too large, or that the real one lacks, and can choose the wrong order."], "caution": "Some of these results are doubtful; see the notes after them.", "values": {"band_gap_eV": 0.0, "gap_of_one_spin_eV": 2.64}, "structure": {"cell": {"a": 5.328, "b": 5.328, "c": 25.18}, "sites": [["Sr", "4a", 0, 0, 0], ["Ca", "4a", 0, 0, 0.1526], ["Ca", "4b", 0, 0.5, 0.2487], ["Ca", "4b", 0, 0.5, 0.3999], ["Ru", "4a", 0, 0, 0.3238], ["Ru", "4b", 0, 0.5, 0.0781], ["O", "4a", 0, 0, 0.2423], ["O", "4a", 0, 0, 0.4047], ["O", "4b", 0, 0.5, 0.1594], ["O", "4b", 0, 0.5, 0.4936], ["O", "8c", 0.1852, 0.3148, 0.3242], ["O", "8c", 0.1937, 0.1937, 0.5795]], "relaxed_in": "r²SCAN", "starting_structure": "a calculated one from the Materials Project"}, "ground_state": {"method": "r²SCAN", "program": "dft", "energy_above_hull_meV_per_atom": 37, "band_gap_eV": 0.0, "magnetic_order": "ferromagnetic", "kind_of_order_is_decided_in_this_method": false}, "notes_on_the_results": {"notes": ["It is a half-metal in HSE06: the majority spin has a gap of 2.64 eV, with the Fermi level about 0.5 eV above the gap's lower edge.", "HSE06's state is the lower of two that were found with the d or f orbitals filled differently, by 2 meV per atom.", "In r²SCAN it is a half-metal too.", "The remaining notes are on the crystal's structure and ground state.", "The magnetic order is undecided, since the lowest states are too close to rank with confidence.", "The ground state leaves out spin–orbit coupling, which is strong on Ru, and can change or remove the moments, and with them the order and any gap."]}, "run_times": {"this_property": ["HSE06 single point with band energies, 2 runs (28 atoms, 64 k-points, bands at 9 k-points, spin-polarised): 3.9 to 12 min each on 32 vCPUs (AMD EPYC).", "PBEsol+U single point, 5 runs (28 atoms, 9 k-points, spin-polarised): 30 s to 3.0 min each on 4 vCPUs (AMD EPYC), summing to 5.3 min.", "PBEsol+U search for the lowest filling of the orbitals (28 atoms, 9 k-points, spin-polarised, light settings): 13 min on 4 vCPUs (AMD EPYC).", "PBEsol+U single point (28 atoms, 9 k-points, spin-polarised): 21 s on 4 vCPUs (AMD EPYC).", "Together these used 9.9 vCPU-hours."]}}